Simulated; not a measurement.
{"formula": "C2H6CsF2Ga", "space_group": "C2/c", "property": "refractive index and optical absorption", "method": {"name": "r²SCAN+rVV10 by independent particles, moved to HSE06's gap, without excitons, local fields, phonons or spin–orbit coupling", "program": "dft", "known_error": "In our tests on 54 crystals with direct gaps over 1.2 eV, it missed the refractive index measured below the gap by 3% on average, while Abbe numbers were about a quarter too high, and absorption near the edge was often only half the measured."}, "notes": ["Local fields would lower the index and the absorption most for light polarised perpendicular to its layers. In our tests on four layered semiconductors, that index less the one within the layers was 0.2 to 0.6 too high, so a large birefringence may be half the real one, and a small one many times too small or of the wrong sign.", "The onsets rest on HSE06's gap, which is too narrow in such halides, and leave out excitons, which lower a real edge and so take back part of that error. In our tests on five, that gap lay from 1.5 eV under the measured edge of absorption to 0.3 above it.", "The remaining notes are on the crystal's structure and ground state.", "The gap in r²SCAN+rVV10 is typically 20 to 30% too narrow, by our tests."], "values": {"refractive_index_at_long_wavelengths": 1.53, "electronic_permittivity": 2.36, "refractive_index_at_589_nm": 1.55, "refractive_index_at_589_nm_by_polarisation": {"at 32° from a": 1.53, "along b": 1.54, "at 54° from c": 1.58}, "birefringence_at_long_wavelengths": 0.045, "birefringence_at_589_nm": 0.051, "abbe_number": 58, "onset_of_direct_absorption_at_1_per_μm_eV": 6.12, "onset_above_band_gap_eV": 0.03, "onset_of_direct_absorption_at_10_per_μm_eV": 7.51, "direct_absorption_at_589_nm_per_μm": 0, "efficiency_of_an_ideal_solar_cell_0.5_μm_thick_by_direct_absorption_percent": 0.0}, "structure": {"cell": {"a": 19.086, "b": 8.856, "c": 7.966, "beta": 112.22}, "sites": [["Cs", "8f", 0.1618, 0.146, 0.2589], ["Ga", "8f", 0.1211, 0.2839, 0.7271], ["C", "8f", 0.0273, 0.2918, 0.5111], ["C", "8f", 0.1786, 0.4395, 0.9008], ["H", "8f", 0.0207, 0.3071, 0.9476], ["H", "8f", 0.0203, 0.1829, 0.4417], ["H", "8f", 0.0261, 0.3815, 0.4161], ["H", "8f", 0.1424, 0.5059, 0.9515], ["H", "8f", 0.2072, 0.4829, 0.3411], ["H", "8f", 0.2221, 0.3848, 1.0168], ["F", "8f", 0.1091, 0.1266, 0.868], ["F", "8f", 0.1925, 0.1861, 0.6553]], "relaxed_in": "r²SCAN+rVV10", "starting_structure": "a calculated one from the Materials Project"}, "ground_state": {"method": "r²SCAN+rVV10", "program": "dft", "energy_above_hull_meV_per_atom": 54, "magnetic_order": "none"}, "notes_on_the_results": {"notes": ["Every transition is moved up by 0.95 eV, which makes the least direct gap 6.09 eV, as in HSE06. That is also its band gap.", "The transition across r²SCAN+rVV10's least direct gap, at Γ, is allowed: its Kane energy 2|p|²/m is 2.00 eV, as a mean over polarisations.", "Some polarisation reaches 1 per μm at 6.09 eV, and at 7.52 eV all of them do, a spread of 1.43 eV. The first polarisation lies at 53° from c and the last at 32° from a, 89° apart.", "Up to 13 eV, the mean ε₂, smoothed, has peaks of 1.1 at 8.0 eV, 1.9 at 9.3 eV and 2.7 at 11.5 eV."]}, "run_times": {"this_property": ["HSE06 single point with band energies (48 atoms, 12 k-points, bands at 4 k-points): 55 s on 16 vCPUs (AMD EPYC).", "r²SCAN+rVV10 single point with independent-particle optics, 2 runs (48 atoms, 32 k-points): 35 s (1 k-point for the optics, 87 empty bands) and 6.5 min (137 empty bands) on 16 vCPUs (AMD EPYC).", "Together these used 2.1 vCPU-hours."]}}